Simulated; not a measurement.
{"formula": "GdAgTl", "space_group": "P-6m2", "property": "relaxed structure and formation energy", "method": {"name": "r²SCAN", "program": "our DFT code", "known_error": "On alloys and other crystals with few anions or none in our tests, it missed measured formation enthalpies by 0.05 eV per atom and volumes by 1.5% on average. Its competing phases and elements may have used any of our builds. Put on one zero, their energies agreed within 0.13 meV per atom in nine of ten, but about one magnetic run in fifty ended in another state."}, "notes": ["A learned potential took the relaxation's first steps, and DFT finished it. No distortion of lower symmetry was looked for, except any that an order of spins or orbitals brings, so the crystal may be unstable against one.", "The values with spin–orbit coupling rest on a further run, with no atom moved and the spins started along c. All the others leave it out. In our tests on six compounds, our DFT code and VASP differed by 0.01 eV per atom on average in the coupling's effect on the formation energy.", "The hull is built from a list of measured and predicted phases of these elements, in the same method. Most of those were relaxed by a learned potential and then loosely by DFT, which in a few left the potential's cell as it was.", "In our tests the cohesive energies of 22 transition metals missed by 0.4 eV per atom on average, and a compound carries its elements' errors in proportion.", "Without spin–orbit coupling, which lowers free atoms of Tl, Pb, Bi and Po, the cohesive energy is too high.", "The states at the Fermi level are averaged over about 0.1 eV.", "The formation energy is relative to ferromagnetic hcp Gd, fcc Ag and hcp Tl.", "Our list of phases has no other structure of this formula, so none was compared.", "r²SCAN can choose the wrong magnetic order in a metal."], "values": {"formation_energy_eV_per_atom": -0.348, "energy_above_hull_meV_per_atom": 0, "cohesive_energy_eV_per_atom": 3.34, "band_gap_eV": 0.0, "states_at_fermi_level_per_eV_per_atom": 0.54, "unenhanced_sommerfeld_coefficient_mJ_per_K2_per_mol_of_atoms": 1.28, "density_g_per_cm3": 10.76, "volume_Å3_per_atom": 24.15, "magnetic_order": "ferromagnetic", "kind_of_order_is_decided_in_this_method": true, "net_moment_μB_per_formula_unit": 7.52, "formation_energy_with_spin_orbit_eV_per_atom": -0.384, "band_gap_with_spin_orbit_eV": 0.0, "states_at_fermi_level_with_spin_orbit_per_eV_per_atom": 0.57, "dimensions_of_bonding": 3, "is_polar": false, "nearest_neighbours_Å": {"Ag–Tl": 2.84, "Gd–Ag": 3.32}, "neighbours": {"Gd": "6 Ag at 3.32 Å, 6 Tl at 3.32 Å and 2 Gd at 3.46 Å", "Ag": "3 Tl at 2.84 Å, 6 Gd at 3.32 Å and 2 Ag at 3.46 Å", "Tl": "3 Ag at 2.84 Å, 6 Gd at 3.32 Å and 2 Tl at 3.46 Å"}, "lowest_mixture_of_other_formulas": [{"formula": "Gd2Ag7", "space_group": "Cmcm", "share_of_atoms": 0.429, "formation_energy_eV_per_atom": -0.198, "structure_is_by_analogy": true}, {"formula": "Gd3Tl5", "space_group": "Cmcm", "share_of_atoms": 0.381, "formation_energy_eV_per_atom": -0.4, "structure_is_by_analogy": true}, {"formula": "GdTl", "space_group": "P4/mmm", "share_of_atoms": 0.191, "formation_energy_eV_per_atom": -0.479, "structure_is_from": "the Materials Project"}], "energy_above_that_mixture_meV_per_atom": -19}, "structure": {"cell": {"a": 4.914, "c": 3.464}, "sites": [["Gd", "1a", 0, 0, 0], ["Ag", "1d", "1/3", "2/3", 0.5], ["Tl", "1f", "2/3", "1/3", 0.5]], "relaxed_in": "r²SCAN", "before_relaxation": {"source": "a calculated one from the Alexandria database", "space_group": "P-6m2", "cell": {"a": 4.966, "c": 3.435}, "sites": [["Gd", "1a", 0, 0, 0], ["Ag", "1d", "1/3", "2/3", 0.5], ["Tl", "1f", "2/3", "1/3", 0.5]]}}, "notes_on_the_results": {"notes": ["The relaxed crystal is itself among the listed phases, one from Alexandria."]}, "run_times": {"relaxation_and_ground_state": ["The learned potential PET-OMat, first guess at the structure, which DFT may not use (3 atoms): 7 s on 4 vCPUs (AMD EPYC).", "Our DFT code, r²SCAN single point, 9 runs (spin-polarised): from 11 s (3 atoms, 175 k-points) to 44 s (6 atoms, 240 k-points, light settings) on 4 vCPUs (Intel Xeon), summing to 3.4 min.", "Our DFT code, r²SCAN single point, 2 runs (spin-polarised): 24 s (12 atoms, 144 k-points, light settings) and 26 s (6 atoms, 1,862 k-points) on 16 vCPUs (Intel Xeon).", "Our DFT code, r²SCAN relaxation (3 atoms, 704 k-points, spin-polarised, 4 steps): 30 s on 4 vCPUs (Intel Xeon).", "Our DFT code, r²SCAN relaxation, 3 runs (spin-polarised): from 17 s (6 atoms, 288 k-points, 5 steps) to 48 s (6 atoms, 1,862 k-points, 4 steps) on 16 vCPUs (Intel Xeon), summing to 92 s.", "Our DFT code, r²SCAN single point with band energies (3 atoms, 3,724 k-points, bands at 258 k-points, spin-polarised): 16 s on 16 vCPUs (Intel Xeon).", "Our DFT code, r²SCAN single point with density of states (3 atoms, 2,448 k-points, spin-polarised): 58 s on 4 vCPUs (Intel Xeon).", "Our DFT code, r²SCAN+SOC single point with density of states (3 atoms, 2,448 k-points): 31 s on 16 vCPUs (Intel Xeon).", "Together these used 70 vCPU-minutes."]}}